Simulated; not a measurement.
{"formula": "Cr3Ni3Rh2", "space_group": "Immm", "property": "magnetic ground state among collinear orders", "method": {"name": "r²SCAN", "program": "dft", "known_error": "On metals of V to Ni other than oxides and halides in our tests, it told rightly whether a magnet has a net moment or is an antiferromagnet in 82 of 96, made strong magnets' net moments 14% too large on average, and gave moments to 13 of 22 that have no magnetic order. Its competing phases and elements may have used any of our builds. Put on one zero, their energies agreed within 0.13 meV per atom in nine of ten, but about one magnetic run in fifty ended in another state."}, "notes": ["The moments are spins alone, and a site's is that within a sphere whose radius is about 0.4 of its atom's shortest bond.", "A label such as Cr1 counts that element's sites, in the structure's order.", "r²SCAN puts the magnetic metals Cr, Fe and Co too low in energy beside many of their compounds, so one that has been made can seem unstable, most of all where that element is among its competing phases.", "Plain r²SCAN's moments in the antiferromagnetic metals that we tested were about right where the measured ones are large, but 1 to 2 μB too high where those are about 2 μB or less. Plain r²SCAN also gives moments, small or large, to many metals that have no magnetic order.", "r²SCAN's large moments on Cr made several metals' volumes over 5% too large in our tests."], "caution": "Some of these results are doubtful; see the notes after them.", "structure": {"cell": {"a": 3.683, "b": 3.715, "c": 14.381}, "sites": [["Cr", "2a", 0, 0, 0], ["Cr", "4j", 0.5, 0, 0.1236], ["Ni", "2c", 0.5, 0.5, 0], ["Ni", "4j", 0.5, 0, 0.3801], ["Rh", "4i", 0, 0, 0.2515]], "relaxed_in": "r²SCAN", "starting_structure": "a calculated one from the Alexandria database"}, "values": {"magnetic_order": "antiferromagnetic", "kind_of_order_is_decided_in_this_method": true, "net_moment_μB_per_formula_unit": 0.0, "site_moments_μB": {"Cr1": [2.67, -2.67], "Cr2": [2.65, -2.65], "Ni1": [0.35, -0.35], "Ni2": [0.23, -0.23], "Rh": [0.04, -0.04]}, "list_of_orders": [{"order": "the ground state's order (spins opposed in all of the Cr1–Cr2 pairs at 2.56 Å, none of the Cr2–Cr2 pairs at 3.54 Å, none of the Cr1–Cr1 pairs at 3.73 Å and all of the Cr2–Cr2 pairs at 4.48 Å)", "energy_meV_per_magnetic_atom": -27}, {"order": "spins opposed in all of the Cr1–Cr2 pairs at 2.56 Å, none of the Cr2–Cr2 pairs at 3.54 Å, none of the Cr1–Cr1 pairs at 3.73 Å and none of the Cr2–Cr2 pairs at 4.48 Å", "energy_meV_per_magnetic_atom": 0}, {"order": "spins opposed in all of the Cr1–Cr2 pairs at 2.56 Å, none of the Cr2–Cr2 pairs at 3.54 Å, all of the Cr1–Cr1 pairs at 3.73 Å and half of the Cr2–Cr2 pairs at 4.48 Å", "energy_meV_per_magnetic_atom": 114}]}, "ground_state": {"method": "r²SCAN", "program": "dft", "energy_above_hull_meV_per_atom": 60}, "notes_on_the_results": {"notes": ["By their coarse meshes of k-points, the list's energies can be several meV off.", "Spins are opposed in all of the Cr1–Cr2 pairs at 2.56 Å and in none of the Cr2–Cr2 pairs at 3.55 Å. The spins form alternating (100) layers, 1.8 Å apart.", "This is the lowest state found from 13 collinear starts. The list's distances and energies, per Cr, are from rougher runs with fewer k-points, on the structure relaxed from parallel spins. With the two compared states relaxed and with the full k-points, this state lies 31 meV per Cr below the state that parallel spins led to. Some spins of a parallel start turned over by themselves, so there is no relaxed parallel state to compare with. The list leaves out further states, from +131 up."]}}